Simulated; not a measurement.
{"formula": "IrSnGe", "space_group": "F-43m", "property": "relaxed structure and formation energy", "method": {"name": "r²SCAN", "program": "our DFT code", "known_error": "On alloys and other crystals with few anions or none in our tests, it missed measured formation enthalpies by 0.05 eV per atom and volumes by 1.5% on average. Its competing phases and elements may have used any of our builds. Put on one zero, their energies agreed within 0.13 meV per atom in nine of ten, but about one magnetic run in fifty ended in another state."}, "notes": ["A learned potential took the relaxation's first steps, and DFT finished it. No distortion of lower symmetry was looked for, except any that an order of spins or orbitals brings, so the crystal may be unstable against one.", "The values with spin–orbit coupling rest on a further run, with no atom moved. All the others leave it out. In our tests on six compounds, our DFT code and VASP differed by 0.01 eV per atom on average in the coupling's effect on the formation energy.", "The hull is built from a list of measured and predicted phases of these elements, in the same method. Most of those were relaxed by a learned potential and then loosely by DFT, which in a few left the potential's cell as it was.", "In our tests the cohesive energies of 22 transition metals missed by 0.4 eV per atom on average, and a compound carries its elements' errors in proportion.", "The states at the Fermi level are averaged over about 0.1 eV.", "The formation energy is relative to fcc Ir, grey Sn and diamond Ge.", "Our list of phases has no other structure of this formula, so none was compared.", "r²SCAN puts grey tin, the reference for Sn, about 0.1 eV per atom too far below white tin, the metal (against the real difference in Mehl et al., arXiv:2010.07168). So a metal's formation energy can be about 0.1 eV too high for each Sn atom, as our fit to measured intermetallics also finds, with a wide scatter. That changes its energy above the hull only where elemental Sn is a competing phase."], "structure": {"cell": {"a": 6.163}, "sites": [["Ir", "4a", 0, 0, 0], ["Sn", "4c", 0.25, 0.25, 0.25], ["Ge", "4d", 0.75, 0.75, 0.75]], "relaxed_in": "r²SCAN", "before_relaxation": {"source": "a calculated one from the Alexandria database", "space_group": "F-43m", "cell": {"a": 6.229}, "sites": [["Ir", "4a", 0, 0, 0], ["Sn", "4c", 0.25, 0.25, 0.25], ["Ge", "4d", 0.75, 0.75, 0.75]]}}, "values": {"formation_energy_eV_per_atom": -0.202, "energy_above_hull_meV_per_atom": 81, "cohesive_energy_eV_per_atom": 4.96, "band_gap_eV": 0.0, "states_at_fermi_level_per_eV_per_atom": 0.44, "unenhanced_sommerfeld_coefficient_mJ_per_K2_per_mol_of_atoms": 1.03, "density_g_per_cm3": 10.88, "volume_Å3_per_atom": 19.51, "magnetic_order": "none", "formation_energy_with_spin_orbit_eV_per_atom": -0.19, "band_gap_with_spin_orbit_eV": 0.0, "states_at_fermi_level_with_spin_orbit_per_eV_per_atom": 0.45, "dimensions_of_bonding": 3, "is_polar": false, "nearest_neighbours_Å": {"Ir–Ge": 2.67, "Ir–Sn": 2.67}, "neighbours": {"Ir": "4 Sn at 2.67 Å and 4 Ge at 2.67 Å", "Sn": "4 Ir at 2.67 Å and 6 Ge at 3.08 Å", "Ge": "4 Ir at 2.67 Å and 6 Sn at 3.08 Å"}, "lowest_mixture_of_other_formulas": [{"formula": "IrSn2", "space_group": "Fm-3m", "share_of_atoms": 0.5, "formation_energy_eV_per_atom": -0.298, "structure_is_from": "the Materials Project"}, {"formula": "Ir4Ge5", "space_group": "P-4c2", "share_of_atoms": 0.375, "formation_energy_eV_per_atom": -0.355, "structure_is_from": "the Materials Project"}, {"formula": "Ge", "share_of_atoms": 0.125}], "energy_above_that_mixture_meV_per_atom": 81}, "notes_on_the_results": {"notes": ["No lower state came from starting with parallel spins."]}, "run_times": {"relaxation_and_ground_state": ["The learned potential PET-MAD, first guess at the structure, which DFT may not use (3 atoms): 12 s on 4 vCPUs (Intel Xeon).", "Our DFT code, r²SCAN single point, 4 runs (3 atoms): from 6 s (6×6×6 k-mesh, spin-polarised) to 11 s (8×8×8 k-mesh, spin-polarised, light settings) on 4 vCPUs (Intel Xeon), summing to 31 s.", "Our DFT code, r²SCAN relaxation, 2 runs (3 atoms, 4 steps): 7 s (9×9×9 k-mesh) and 21 s (15×15×15 k-mesh) on 4 vCPUs (Intel Xeon).", "Our DFT code, r²SCAN single point with band energies (3 atoms, 9×9×9 k-mesh, bands at 132 k-points): 9 s on 4 vCPUs (Intel Xeon).", "Our DFT code, r²SCAN single point with density of states (3 atoms, 13×13×13 k-mesh): 10 s on 4 vCPUs (Intel Xeon).", "Our DFT code, r²SCAN+SOC single point with density of states (3 atoms, 13×13×13 k-mesh): 24 s on 4 vCPUs (Intel Xeon).", "Together these used 7.6 vCPU-minutes."]}}